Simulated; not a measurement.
{"material": "amorphous Sb₃₄Ge₆Se₆₀", "nominal_atomic_percent": {"Ge": 6.0, "Sb": 34.0, "Se": 60.0}, "how_its_cells_were_made": "A learned potential (a NEP) cooled 6 melts of about 100 atoms (starting temperature 1200 K) at 0.7 K/ps, under 0.3 GPa, and another, PET-MAD, annealed them. VASP, in r²SCAN+rVV10 without spin, then relaxed each glass's atoms and volume at 0 K. The melts were cooled under a load, which was chosen to bring six trial glasses near their measured densities. So fast a quench leaves more disorder than a real glass has, and the composition may really crystallise or unmix.", "cell": "Number 1 of 5. One cell's values scatter about the glass's.", "atoms_in_the_cell": {"Ge": 6, "Sb": 34, "Se": 60}, "structure": {"method": "A learned potential's quench, last relaxed in r²SCAN+rVV10 by our DFT code.", "cubic_cell_side_angstrom": 14.508, "positions_angstrom": {"Ge": [[6.87, 14.19, 3.74], [1.18, 10.54, 5.47], [9.3, 9.42, 1.3], [8.11, 2.17, 13.95], [4.04, 6.92, 11.48], [3.29, 4.08, 9.34]], "Sb": [[8.73, 13.46, 6.99], [9.81, 10.5, 9.8], [13.8, 5.56, 13.44], [7.7, 8.24, 4.3], [13.48, 4.81, 3.67], [3.9, 8.82, 4.13], [12.84, 9.13, 7.6], [11.66, 1.2, 7.09], [14.25, 3.18, 10.0], [6.54, 8.94, 14.0], [2.51, 8.21, 0.07], [0.63, 13.91, 3.77], [5.35, 2.52, 2.0], [4.57, 14.42, 13.92], [11.15, 2.86, 12.33], [3.38, 13.56, 4.47], [13.67, 11.55, 10.19], [9.14, 14.31, 10.75], [1.78, 1.18, 7.18], [5.12, 11.45, 11.24], [2.93, 0.18, 10.22], [10.39, 5.99, 5.72], [11.74, 6.14, 10.11], [13.46, 14.15, 0.05], [4.71, 11.37, 6.87], [6.72, 4.67, 5.59], [2.45, 3.62, 4.06], [5.67, 3.64, 11.82], [10.62, 0.24, 3.47], [10.13, 12.48, 14.2], [1.59, 2.97, 1.32], [1.25, 11.61, 12.32], [13.75, 8.34, 1.84], [7.2, 7.63, 8.28]], "Se": [[13.81, 8.16, 13.74], [4.73, 4.76, 3.13], [7.25, 14.5, 14.31], [7.25, 14.09, 9.02], [8.73, 8.3, 10.47], [2.2, 10.81, 3.31], [11.06, 10.06, 14.37], [11.96, 13.0, 1.93], [8.67, 11.87, 11.79], [8.41, 7.39, 0.46], [1.73, 0.44, 1.41], [11.53, 3.62, 9.44], [4.02, 1.69, 4.81], [5.82, 10.55, 4.61], [6.8, 3.95, 0.31], [11.5, 3.66, 4.9], [13.69, 2.43, 12.51], [1.9, 3.8, 7.44], [6.24, 10.2, 8.6], [3.04, 12.02, 9.73], [11.96, 9.76, 11.02], [6.28, 6.23, 11.73], [11.18, 5.4, 13.03], [8.79, 12.87, 3.41], [0.66, 12.57, 6.45], [14.25, 6.09, 10.91], [12.79, 6.53, 7.61], [7.44, 10.88, 1.0], [14.35, 0.66, 8.88], [3.15, 6.46, 9.35], [5.5, 6.94, 5.99], [6.23, 13.94, 6.02], [5.29, 0.12, 11.41], [5.5, 3.29, 9.16], [13.91, 9.02, 5.19], [4.86, 8.01, 1.26], [0.28, 1.66, 5.06], [2.33, 3.02, 11.23], [0.1, 11.84, 0.15], [10.3, 2.08, 0.3], [13.54, 2.95, 1.87], [10.99, 13.77, 8.95], [8.42, 5.57, 3.81], [7.51, 1.93, 3.3], [2.89, 9.26, 6.62], [8.74, 5.01, 7.49], [4.34, 11.85, 13.8], [1.42, 6.88, 2.14], [11.9, 13.41, 12.52], [11.97, 13.69, 5.44], [3.56, 9.21, 11.77], [5.04, 13.43, 2.42], [12.02, 6.43, 2.28], [0.45, 9.57, 9.0], [8.13, 2.9, 11.62], [10.03, 9.3, 3.52], [9.16, 1.43, 6.32], [1.55, 14.21, 12.36], [2.71, 5.96, 13.23], [8.91, 8.67, 6.58]]}}, "density": {"method": "The volume that VASP's r²SCAN+rVV10 gave after the learned potential's quench.", "known_error": "It was about 4% under the measured density in 32 chalcogenide glasses and films.", "g_per_cm3": 5.07}, "thermal_conductivity": {"method": "Calculated by the harmonic theory of Allen and Feldman, in r²SCAN+rVV10 without spin, by our plane-wave PAW DFT code. That relaxed the cell's atoms again at its volume, to 0.003 eV/Å, and found its force constants by perturbation theory, at 300 eV and Γ. They were interpolated to 4×4×4 wavevectors, with the long-ranged forces of the Born charges. A mode's diffusivity sums its couplings to the others by the heat flux, and we gave that sum's delta function a Gaussian's standard deviation of 0.35 meV, which is four spacings of the lower half of the modes. The modes have Bose–Einstein statistics, and the structure is frozen at every temperature. Anharmonicity, the long free paths of sound waves, any electrons' heat and a film's interfaces are left out.", "known_error": "It usually reads low, and it failed its check on changes. For about 35 chalcogenide glasses and films at room temperature, it gave a median of about 0.75 of the measured value, and 0.6 to 1.15 for eight in ten. Most bulk selenides read about 0.7, as did Ge₂Sb₂Te₅, the best-measured film, while one laboratory's films and two Te-rich glasses mostly read high. It followed the changes among bulk Ge–Ga–Se glasses, but among like tellurides it did worse than assuming none. Other temperatures are unchecked, and many such glasses soften or crystallise below 600 K.", "at_300_k_w_per_m_k": 0.17, "along_x_y_and_z_at_300_k_w_per_m_k": [0.189, 0.146, 0.173], "by_temperature_w_per_m_k": {"100 K": 0.152, "150 K": 0.162, "200 K": 0.166, "250 K": 0.168, "300 K": 0.17, "400 K": 0.171, "500 K": 0.171, "600 K": 0.172}}, "dielectric_response": {"method": "Perturbation theory in r²SCAN+rVV10 by our DFT code, on one shifted k-point, with the ions' part from the harmonic modes at Γ. One soft mode can dominate that part in a cell.", "known_error": "These weren't checked against measurements, and defect levels in a quenched cell's gap can inflate them. In 99 chalcogenide cells the electronic constant was a median 6% above that of a method in VASP, and the static one 9%. In this cell, the program warned that the k-points may be too few for this response.", "electronic_dielectric_constant": 9.9, "static_dielectric_constant": 28.3, "mean_born_charges_e": {"Ge": 2.65, "Sb": 3.1, "Se": -2.02}}, "notes_on_the_results": {"remarks": ["One melt gave no relaxation. The relaxation stalled."]}, "run_times": ["r²SCAN+rVV10 relaxation, perturbation theory with a field and Allen–Feldman sums in our DFT code (100 atoms): 1,143 s on 16 vCPUs (AMD EPYC)."]}